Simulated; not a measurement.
{"formula": "Mg3In5Ga3", "space_group": "P-62m", "property": "plasma frequency and Fermi velocity", "method": {"name": "r²SCAN", "program": "The DFT code and BoltzTraP2 26.3.1", "known_error": "In our tests on 28 metals, its plasma frequencies missed the measured ones by 13% in the median and were mostly too high, most of all in the magnets Fe and FeSn, at 1.7 and 2.6 times the measured."}, "notes": ["BoltzTraP2 interpolated the bands from 1200 irreducible k-points. The sums over the Fermi surface are at 300 K, without spin–orbit coupling. The plasma frequency is Drude's, unscreened. All electrons are taken to have one mean free path λ, which isn't calculated. Correlations that make electrons heavier are left out."], "structure": {"cell": {"a": 9.763, "c": 3.069}, "sites": [["Mg", "3f", 0.3932, 0, 0], ["In", "2d", "1/3", "2/3", 0.5], ["In", "3g", 0.6602, 0, 0.5], ["Ga", "3g", 0.1561, 0, 0.5]], "relaxed_in": "r²SCAN", "starting_structure": "a calculated one from the Alexandria database"}, "values": {"plasma_frequency_eV": 6.64, "rms_fermi_velocity_1e5_m_per_s": 9.56, "resistivity_times_mean_free_path_1e-16_ohm_m2": 11.5, "lowest_plasma_frequency_eV": 6.2, "highest_plasma_frequency_eV": 7.43, "resistivity_times_mean_free_path_along_best_axis_1e-16_ohm_m2": 9.12, "resistivity_times_mean_free_path_along_worst_axis_1e-16_ohm_m2": 13.2}, "ground_state": {"method": "r²SCAN", "program": "dft", "energy_above_hull_meV_per_atom": 112, "magnetic_order": "none"}, "notes_on_the_results": {"notes": ["The plasma frequency is 6.20 eV in the ab plane and 7.43 along c, with a root mean square of 6.64. On their own k-mesh, these sums have 0.42 states per eV and atom at the Fermi level.", "The resistivity times λ is 13.2 × 10⁻¹⁶ Ω m² in the ab plane and 9.12 along c, with a harmonic mean of 11.5."]}, "run_times": {"this_property": ["r²SCAN single point with band energies (11 atoms, 208 k-points, bands at 40 k-points): 34 s on 4 vCPUs (Intel Xeon).", "r²SCAN single point with band energies, 8 runs (11 atoms, 208 k-points): from 9 s (bands at 88 k-points) to 2.2 min (bands at 1,200 k-points) on 16 vCPUs, summing to 4.8 min.", "BoltzTraP2, band interpolation and Boltzmann transport, 5 runs (11 atoms, 8 bands): from 15 s (88 irreducible k-points) to 32 s (1,200 irreducible k-points) on 4 vCPUs (AMD EPYC), summing to 1.8 min.", "Together these used 86 vCPU-minutes."]}}